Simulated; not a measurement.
{"property": "XPS core-level shifts at a defect", "host": "silicon", "formula": "Si", "space_group": "Fd-3m", "defect": "an interstitial As", "symbol": "As_i(+1)", "charge": 1, "series": ["Core-level shifts of As in silicon"], "method": "Every value is calculated by DFT, and not measured, in the plane-wave PAW program VASP 6.6.1. The cell has 216 sites, on a lattice from r²SCAN in our DFT code, with one mean-value k-point, a cutoff of 320 eV and the PAW files As_GW and Si_GW. The start is the lowest state of this charge in an earlier search of many sites, shapes and spins, in r²SCAN and HSE06. Its relaxation is in the meta-GGA r²SCAN, as a closed shell. That state's bonds, charges and core levels are used to choose at most three atoms, within 5.5 Å of the defect. On that structure, r²SCAN, the screened hybrid HSE06 and the GGA PBEsol give each one's binding energy as the difference of two total energies (ΔSCF), without and with a whole core hole. Its electron leaves the cell, the valence electrons relax, and the atoms and the other core electrons are held. The hole has no spin, and there is no spin–orbit coupling. Such an energy holds a constant of the PAW file, so only its shift is given, from a reference in the same supercell. Our own code aligns each cell with the perfect one by its far atoms' core levels, and takes out the potential of a charged defect's images, as Kumagai and Oba's point charges (Phys. Rev. B 89, 195205) in the crystal's calculated static permittivity. The warm-ups start from neutral atoms' density, which in a charged cell draws a harmless warning from VASP's mixer (BRMIX).", "definitions": "A positive shift is to a higher binding energy. It's that between two peaks of one sample, with one Fermi level, in the limit of few defects. A defect that moves the Fermi level also moves all the peaks together, which isn't counted. A charged defect's own potential is counted, with no screening by free carriers or by a nearby defect of the other sign. The initial-state part is from the Kohn–Sham core level in the ground state, and the screening part is the rest, which is negative where the electrons screen the hole better than at the reference. The final state is the one that an SCF with a closed shell reached, and there are no satellites, widths or intensities. Few atoms lie beside a dilute defect, so a shift doesn't show that its peak could be seen. A small v is a vacancy.", "lab_check": "This method missed its lab check, whose mark was a mean miss of 25%. On 36 shifts of a host's atom with one or two known bonds changed, r²SCAN's mean miss was 0.63 eV, or 56% of the measured shifts' mean size (59% in HSE06 and 52% in PBEsol). Of the 34 that were measured at 0.3 eV or more, it gave 33 the right sign and 1 almost no shift, but it gave the smaller shift of Si–H in silicon the wrong sign. All are lines of O, C, Si, Ge or As, so no metal's line was checked, and none was measured at a lone defect in a bulk crystal. They are of the same bond at a surface, at an interface or in a film, where its strain, screening and charge differ. Our shift was too large in 13 of the 14 where our defect was charged (mostly O–H), and too small in 15 of the 22 where it was neutral. On 6 shifts between two forms of a guest, mostly in heavily doped or implanted samples, r²SCAN's mean miss was 2.55 eV (89%), with every sign right. Most of that miss is from two shifts in SiO₂ between forms of opposite charge, which it made about 2.5 times too large.", "known_error": "In our tests in r²SCAN, a cell about twice as large moved 35 shifts at 16 charged defects by a mean 0.02 eV (1.5% of their mean size) and at most 0.08, and 12 shifts at 6 neutral ones by a mean 0.04 eV (6%) and at most 0.15, at a deep defect in silicon. A cutoff of 600 eV with harder PAW files for the light elements moved 20 shifts by a mean 0.01 eV (0.7%). Like atoms' core levels in the perfect cells differ by up to 0.04 eV, and mostly by under 0.01, so a shift of under 0.1 eV means little. Searching 47 defects again, with three times the random moves, found a state that was over 0.1 eV lower at 5 of their 154 stable charges (3%), all in oxides.", "notes": ["With one k-point, atoms that should be alike beside a deep defect in silicon can differ in their places and shifts, and the most shifted of them is the one given. ", "This PAW file for As freezes the shallow 3d shell that holds the hole, which can put its shifts off, above all beside O or F. ", "In our tests on a few gas molecules, the frozen core of this PAW file for Si made Si 2p shifts about 10% larger than all-electron ΔSCF's in PySCF with bonds to F or Cl, and about 20% with bonds to O."], "lines": [{"line": "As 3d", "atom": "As1", "which": "the defect's own As", "neighbours_in_r²SCAN": "5 Si at 2.23 to 2.86 Å", "against": "the line of As_Si(+1) in the same crystal", "shift_eV": {"r²SCAN": -1.12, "HSE06": -1.13, "PBEsol": -1.02}, "agreement_between_methods": "The three methods agree on the sign. They span 0.11 eV, or 10% of their mean size.", "parts_in_r²SCAN_eV": {"initial_state": -1.03, "screening": -0.09}, "alignment_and_images_included_in_r²SCAN_eV": 0.04, "reference_sites_in_r²SCAN": [{"neighbours": "4 Si at 2.42 Å"}]}, {"line": "Si 2p", "atom": "Si2", "which": "the Si whose bonds the defect changes most, or one of several such, which is on or near a site of its own, 2.2 Å from the nearest part of the defect", "neighbours_in_r²SCAN": "1 As at 2.23 Å and 2 Si at 2.27 to 2.28 Å", "against": "the line of Si in the perfect crystal", "no_value": {"r²SCAN": "With the core hole, the far atoms feel about half of the usual charge or less, by a rough test of ours. So unless a filled defect level is only polarised, the valence band may have given the defect much of an electron, leaving a hole spread over the cell, whose energy this cell can't give."}}], "structure_in_r²SCAN": {"shape": "One As lies between the sites, with 5 Si at 2.23 to 2.86 Å. Of the host's other atoms, these have drawn apart: Si–Si from 2.36 to 3.30 Å and Si–Si from 2.36 to 3.30 Å.", "largest_force_eV_per_Å": 0.03, "triplet_above_the_closed_shell_at_this_structure_and_k_point_eV": 0.63, "nearest_and_most_shifted_atoms": {"columns": "atom, x, y and z (Å from the defect's middle), and initial-state shift (eV; As 3d and Si 2p) from its own site in the perfect crystal, or for one of the defect's own atoms from its reference", "rows": ["As1 0.000 0.000 0.000 -1.03", "Si2 -0.560 -0.560 2.080 +1.03", "Si3 -2.133 0.901 -0.425 +0.67", "Si4 0.901 -2.133 -0.425 +0.67", "Si5 -0.619 2.254 -1.645 +0.34", "Si6 2.255 -0.619 -1.645 +0.34", "Si7 0.786 0.786 -2.909 +0.31", "Si8 2.096 2.096 1.219 +0.39", "Si9 0.931 0.930 2.942 +0.31", "Si10 0.745 3.487 -0.151 +0.30", "Si11 3.487 0.745 -0.151 +0.30", "Si12 -0.628 -3.397 -1.609 +0.25", "Si13 -3.397 -0.628 -1.609 +0.25", "Si14 -1.954 -1.955 -2.916 +0.27", "Si15 -2.087 -2.087 2.763 +0.50", "Si16 -3.293 2.121 1.234 +0.42", "Si17 2.122 -3.293 1.234 +0.42", "Si18 -3.320 -3.320 1.177 +0.43"]}, "references": {"As_Si(+1)": "One As lies on a 4-fold site of Si, with 4 Si at 2.42 Å."}, "primitive_cell_Å": ["0.0000 2.7221 -2.7221", "-2.7221 -2.7221 0.0000", "0.0000 2.7221 2.7221"], "supercell_matrix": [[-3, -6, -3], [-3, 0, 3], [-3, 0, -3]], "nearest_image_Å": 16.3}, "run_times": ["r²SCAN relaxation in VASP, with core levels and a triplet's single point (217 atoms): 808 s on 16 vCPUs (AMD EPYC).", "r²SCAN relaxation of the perfect cell in VASP, with core levels and Bader charges (216 atoms): 466 s on 16 vCPUs (AMD EPYC).", "r²SCAN relaxation in VASP, with core levels, a triplet's single point and Bader charges (216 atoms): 805 s on 16 vCPUs (AMD EPYC).", "r²SCAN single point in VASP, and its Bader charges in critic2 (216 atoms): 447 s on 16 vCPUs (Intel Xeon).", "r²SCAN single points without a core hole and with each, in VASP, from a semilocal warm-up, 3 runs (216 to 217 atoms): 488 to 1,061 s each on 16 vCPUs (AMD EPYC, Intel Xeon).", "HSE06 single point without a core hole, in VASP, from a semilocal warm-up, 3 runs (216 to 217 atoms): 864 to 1,365 s each on 16 vCPUs (AMD EPYC, Intel Xeon).", "HSE06 single point with a core hole, in VASP, from a semilocal warm-up, 3 runs (216 to 217 atoms): 870 to 1,534 s each on 16 vCPUs (AMD EPYC).", "PBEsol single points without a core hole and with each, in VASP, from a semilocal warm-up, 3 runs (216 to 217 atoms): 297 to 437 s each on 16 vCPUs (AMD EPYC).", "PBEsol single point without a core hole, in VASP, from a semilocal warm-up (216 atoms): 156 s on 16 vCPUs (AMD EPYC)."]}